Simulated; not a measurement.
{"formula": "YScAs", "space_group": "I4/mmm", "property": "electric field gradients and quadrupole couplings", "method": {"name": "r²SCAN", "program": "dft", "known_error": "In our tests on 74 crystals, none a known magnet or with a U, 83 quadrupole couplings lay typically 10% from the measured ones, but small ones can be far off, and in four salts with nearly degenerate d orbitals Fe's Mössbauer splittings were mostly 1.6 to 3 times too large."}, "notes": ["The gradients are for atoms at rest. Vzz is the tensor's principal value of largest size. A coupling is the size of eQVzz/h, for the isotope's tabulated quadrupole moment Q (Stone, IAEA, INDC(NDS)-0833, 2021).", "The gradients are those of the magnetic state, whose order, uneven filling of the orbitals or slight distortion can give a site a gradient or an asymmetry that the structure's symmetry forbids. Where it makes a site's atoms differ, the largest is given. An NQR line leaves out the hyperfine field of that order, which would split it.", "The remaining notes are on the crystal's structure and ground state.", "r²SCAN can give a metal moments that are too large, or that the real one lacks, and can choose the wrong order."], "caution": "Some of these results are doubtful; see the notes after them.", "structure": {"cell": {"a": 4.133, "c": 15.734}, "sites": [["Y", "4e", 0, 0, 0.1784], ["Sc", "4c", 0, 0.5, 0], ["As", "4e", 0, 0, 0.3711]], "relaxed_in": "r²SCAN", "starting_structure": "a calculated one from the Alexandria database"}, "values": {"sites": {"Y": {"Vzz_1e21_V_per_m2": -3.69, "asymmetry": 0.0}, "Sc": {"Vzz_1e21_V_per_m2": -2.33, "asymmetry": 0.57, "isotope": "45Sc", "quadrupole_coupling_size_MHz": 12.4, "highest_NQR_line_MHz": 2.56}, "As": {"Vzz_1e21_V_per_m2": 1.65, "asymmetry": 0.0, "Vzz_axis": "along c (towards a neighbouring Y)", "isotope": "75As", "quadrupole_coupling_size_MHz": 12.4, "highest_NQR_line_MHz": 6.22}}}, "ground_state": {"method": "r²SCAN", "program": "dft", "energy_above_hull_meV_per_atom": 47, "magnetic_order": "ferromagnetic"}, "notes_on_the_results": {"notes": ["By Löwdin's projections, As's p orbital along the axis of Vzz holds 1.36 electrons, and the two across it 1.36 each on average. These counts move charge from anions to cations, so they compare only between sites with like neighbours, and to about 0.03 electron. In our tests an imbalance of under 0.2 electron followed the gradient poorly.", "At Y and Sc, a coarser mesh of k-points may change the gradient by up to a quarter, or by 0.04 × 10²¹ V/m² where it is small.", "The remaining notes are on the crystal's structure and ground state.", "Another structure of this formula, one from Alexandria in space group P4/nmm, lies 19 meV per atom below the crystal."]}, "run_times": {"this_property": ["r²SCAN single point with electric field gradients, 2 runs (6 atoms, spin-polarised): 26 s (1,600 k-points) and 40 s (3,087 k-points) on 16 vCPUs (AMD EPYC).", "r²SCAN single point (6 atoms, 784 k-points, spin-polarised): 49 s on 4 vCPUs (AMD EPYC).", "Together these used 21 vCPU-minutes."]}}